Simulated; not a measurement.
{"formula": "Fe6GaAl", "space_group": "P4/mmm", "property": "magnetocrystalline anisotropy and orbital moments", "method": {"name": "r²SCAN with spin–orbit coupling, in the projected form, by second variation, summed by tetrahedra, without the spins' canting", "program": "dft", "known_error": "On 20 ferromagnetic metals in our tests, given their measured structures and orders, it had the measured easy direction for 16 and the anisotropy constant within a factor of two for 10, but another order can reverse its sign. r²SCAN has no unique form for spins that can tilt. On 60 random magnets with small cells, in the DFT code but with smearing, older PAW data and coarser k-meshes, the spin–orbit part in its multicollinear form, which we trust less, differed from the projected form's by a median of 21%, and had the other sign for 6."}, "notes": ["The anisotropy field is 2K/M, the magnetic hardness is √(K/μ₀M²), and the bound on the energy product is for a coercivity as large as that field.", "The anisotropy is for 0 K, and includes the dipolar energy. We haven't tested the orbital moments against measurements.", "An element's sites are numbered as they come in the structure.", "The remaining notes are on the crystal's structure and ground state.", "r²SCAN puts the magnetic metals Cr, Fe and Co too low in energy beside many of their compounds, so one that has been made can seem unstable, most of all where that element is among its competing phases.", "r²SCAN can give a metal moments that are too large, or that the real one lacks, and can choose the wrong order."], "structure": {"cell": {"a": 3.658, "c": 7.22}, "sites": [["Fe", "1a", 0, 0, 0], ["Fe", "1b", 0, 0, 0.5], ["Fe", "4i", 0, 0.5, 0.2502], ["Ga", "1c", 0.5, 0.5, 0], ["Al", "1d", 0.5, 0.5, 0.5]], "relaxed_in": "r²SCAN", "starting_structure": "a guess, made by putting other elements into another crystal's structure, and relaxing or resizing it with learned potentials"}, "values": {"anisotropy_constant_MJ_per_m3": 0.24, "anisotropy_energy_meV_per_magnetic_atom": 0.024, "easy_axis": "c", "direction_is_clear_of_the_k_point_error": true, "anisotropy_field_T": 0.35, "magnetic_hardness_parameter": 0.32, "bound_on_the_energy_product_kJ_per_m3": 386, "spin_magnetisation_T": 1.74, "orbital_moments_μB": {"spins along c": {"Fe1": 0.049, "Fe2": 0.05, "Fe3": 0.055}, "spins along a": {"Fe1": 0.053, "Fe2": 0.054, "Fe3": 0.051}}}, "ground_state": {"method": "r²SCAN", "program": "dft", "energy_above_hull_meV_per_atom": 7, "magnetic_order": "ferromagnetic"}, "notes_on_the_results": {"notes": ["Spin–orbit coupling is added to the collinear state by second variation. In r²SCAN the spin moments within atomic spheres are Fe1 2.59, Fe2 2.59, Fe3 2.58, Ga −0.17, Al −0.18 μB.", "The easy axis is c. Spins at right angles to it, along a, cost 0.0243 meV per magnetic atom more, so K = 0.242 MJ/m³, to within about 0.015 from the k-points and how they are summed.", "In meV per magnetic atom, the energy along a less that along c is made of +0.0234 from spin–orbit coupling in second variation with smearing, +0.0004 from removing the smearing and +0.0005 from the dipolar fields between the atoms (without a sample's shape). Half the change in each element's spin–orbit energy is Fe +0.0258, Ga −0.0026, Al −0.0002. That splits what two elements cause together equally between them, and would add up to the first part if second order were exact.", "Orbital moments are means over a site's atoms, projected on orthogonalised (Löwdin) atomic orbitals, in second variation, and positive where parallel to the atom's spin.", "The dipolar part is summed over the spin density of the run without spin–orbit coupling. It leaves out each atom's field on itself, taking an atom to be all the points that lie nearest to it. With touching spheres as the atoms, it would be +0.0006 meV per magnetic atom, in place of +0.0005.", "In its projected form, r²SCAN sees the spin density only along the direction that is being tested, so a tilt of the spins away from that direction has no exchange field. Symmetry lets the spins cant when they lie along some of these directions. The projected form leaves out the energy of that canting, which can exceed the whole anisotropy, and reverse its sign.", "The finest k-mesh has 3,456 points. The directions' energies are summed on it by tetrahedra, which have no smearing but converge more slowly with the k-mesh. The density, the spin and orbital moments and the elements' shares have a Gaussian smearing of 0.1 eV. The PAW data and the cutoff, of 561 eV, are the defaults of the DFT code."]}, "run_times": {"this_property": ["r²SCAN single point (8 atoms, 432 k-points, spin-polarised): 16 s on 4 vCPUs (Intel Xeon).", "NumPy and SciPy, dipolar sum over the spin density: 2 s on 4 vCPUs (Intel Xeon).", "r²SCAN single point with force-theorem magnetic anisotropy, continued from the converged state (8 atoms, 432 k-points, 3,456-point k-mesh for the non-self-consistent bands, spin-polarised): 2.1 min on 4 vCPUs (Intel Xeon).", "Together these used 9.7 vCPU-minutes."]}}